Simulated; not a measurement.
{"property": "binding of a point defect to a dislocation", "host": "GaN", "host_structure": "wurtzite", "dislocation": "threading edge (a-type) dislocation", "burgers_vector": "1/3⟨11-20⟩, 3.18 Å long", "line": "[0001]", "glide_plane": "{1-100}", "form": "5/7 ring (rings as seen along the line)", "defect": "interstitial Be", "series": ["Interstitials at the threading edge (a-type) dislocation (5/7 ring) in GaN, by defect", "Interstitial Be at the dislocations of GaN, by dislocation"], "definition": "The defect's energy in the perfect crystal less that at its best place found at the core, each over the same cell without it, so that a positive value means attraction. The defect is defined by the atoms added and removed, and may take any shape. The main value has the Fermi level 51% of the way up each method's own gap, which is about as near to the middle as the clean cores stay neutral in HSE06, and on each side the charge that HSE06 makes stable there, among those found. The cores' own bands keep their filling.", "cell": "A periodic cell of 680 atoms, 10.4 Å long along the line, has two straight dislocations of opposite sign. Each lies 17 Å from the nearest other, and the cell was strained to cancel its mean stress, except along the line. One dislocation takes the defect.", "method": "Plane-wave PAW DFT in our DFT code, at 0 K, with no vibrations or spin–orbit coupling. Every run has a cutoff of 330 eV (the middle of its fade, and below the program's default for many elements) and Gaussian smearing of 0.01 eV. r²SCAN relaxed the structures, at its own lattice. The values in HSE06 and a dielectric-dependent r²SCAN hybrid (18.4% exact exchange, which is 1/ε∞ in r²SCAN) are single points on those. Each supercell's energy follows our DFT code's search for lower electronic states, magnetic ones included. The reference is a perfect supercell of 672 atoms with the same length along the line. Forces are under 0.02 eV/Å, at the k-point (¼, ¼, ¼). Charged cells have Kumagai and Oba's correction, with r²SCAN's static permittivity (a mean of 9.9), and the two cells are aligned by the potential at the atoms farthest from the cores. A charge counts only where our own test finds its carriers bound to the defect, and not spread through the cell or along a core. A carrier that only a hybrid's own relaxation would trap is missed.", "search": "At the core the learned potential PET-MAD made 96 relaxations, from unlike hollows and other places and from random leaps. At each charge of the main search another learned potential relaxed 76 starts. In 120 more in all, the interstitial had changed places with a near atom. DFT relaxed 14 structures: the lowest of those, and at other charges its own lowest and some with a bond opened. The perfect crystal was searched likewise, with 6 in DFT.", "known_errors": "This kind of calculation missed its small check against measurements. In Si, r²SCAN binds neutral O 44% and neutral B 90% more strongly than measured, and neutral Au 53% more weakly, though measurements average over sites. A weaker check of sites, mostly against images of nitride alloys, passed with 9 of 10: in eight cases in GaN, AlN and diamond (four from one experiment) r²SCAN puts the solute on the observed side of the core, as its size alone would, and in GaN it picks the dislocation that gathers more Al, but not the one that gathers more Mg. Binding energies in other hosts, and the charge levels, are unchecked. In 15 repeats, a cell with 1.8 times the atoms changed r²SCAN's binding by 0.025 eV (3%) on average, and by up to 0.08 eV (20%) for a charged dopant in GaAs. In 5, a longer line changed it by 0.016 eV (1%) on average. In 29 random cases, two searches from different seeds, one twice as wide and neither with exchanges of atoms, gave main values within 0.05 eV in 25. For a vacancy and an interstitial in SiC they differed by 0.6 and 0.7 eV (19 and 66%). In 6 cases the energy at some charge differed by over 0.1 eV, so the other charges and the levels are less sure. On 67 bindings in 14 semiconductors, r²SCAN in VASP differed by 0.024 eV (2%) on average, and at most by 0.18 eV (43%), for Cu in InP. That leaves out five in which VASP ended in another spin state, and those in which it gave no value. In 58 tests of r²SCAN, PBEsol and RPBE on small cells, these settings gave forces within 0.5% of those at 600 eV with the default cores.", "charge": {"at_the_core": 0, "in_the_perfect_crystal": 2}, "binding_energy_eV": {"r²SCAN": 4.18, "HSE06": 3.87, "dielectric-dependent r²SCAN hybrid": 4.24}, "agreement": "All find attraction. They span 0.37 eV, or 9% of their mean size.", "by_charge": {"+3": {"r²SCAN at the core": "changes the other dislocation's bonds, probably by passing carriers to it", "r²SCAN in the perfect crystal": "not calculated"}, "+2": {"r²SCAN at the core": "changes the other dislocation's bonds, probably by passing carriers to it", "r²SCAN in the perfect crystal": "3 N at 1.67–1.68 Å, 0.0 μB"}, "+1": {"r²SCAN at the core": "changes the other dislocation's bonds, probably by passing carriers to it", "r²SCAN in the perfect crystal": "leaves electrons in a band"}, "0": {"r²SCAN at the core": "2 N at 1.54 Å, 0.0 μB", "r²SCAN in the perfect crystal": "leaves electrons in a band"}, "−1": {"r²SCAN at the core": "4 N at 1.73–1.81 Å, 1.0 μB, but not stable while the clean core is neutral, so the core itself may hold these carriers", "r²SCAN in the perfect crystal": "not calculated"}, "−2": {"r²SCAN at the core": "4 N at 1.74–1.80 Å, 0.0 μB, but not stable while the clean core is neutral, so the core itself may hold these carriers", "r²SCAN in the perfect crystal": "not calculated"}}, "charge_levels": {"about": "Transitions between the charges that count, in eV above the perfect crystal's valence edge, so with no shallow, hydrogen-like ones. HSE06 has only the charges that r²SCAN makes stable in or near its gap, at the core or in the crystal. The core's are given only within the window in which the clean core stays neutral, as judged by the clean array's bands and by opening a bond to trap two carriers, with like trials of one.", "r²SCAN": {"crystal's_gap": 2.37, "in_the_perfect_crystal": "none found", "window": [1.14, 1.99], "at_the_core": "none found", "binding_eV_with_the_Fermi_level_at_the_window's_ends": [4.04, 5.74]}, "HSE06": {"crystal's_gap": 3.21, "in_the_perfect_crystal": "none found", "window": [1.6, 2.8], "at_the_core": "none found", "binding_eV_with_the_Fermi_level_at_the_window's_ends": [3.8, 6.2]}}, "structures_in_r²SCAN": {"about": "Of the main states. Atoms are given in Å from the guest, with z along the line, and at the core y normal to {1-100}. The crystal's nearest neighbours are 1.95 Å apart. An interstitial's clean site is the six nearest atoms of the clean cell. A Löwdin charge depends on its basis, and suits only a comparison of the two places.", "clean_core": {"period_ang": 5.18, "in_5.18_ang_of_line": {"rings_of_3_4_5_or_7_atoms": {"4": 1, "5": 2, "7": 2}, "atoms_without_their_four_usual_neighbours": {"Ga bonded to 1 Ga and 3 N": 2, "N bonded to 3 Ga and 1 N": 2}}, "shortest_and_longest_bonds_ang": {"Ga–N": [1.87, 2.1], "Ga–Ga": [2.23, 2.23], "N–N": [1.57, 1.57]}, "least_and_greatest_bond_angle_deg": [81, 135]}, "at_the_core": {"ang_from_the_core's_middle": 0.2, "side": "level with its middle", "clean_site's_Voronoi_volume_percent_over_the_crystal's": -1.6, "electron's_potential_energy_at_the_clean_site_over_the_far_atoms'_eV": -0.32, "nearest_atoms": "2 N at 1.54 Å", "host_atoms_that_moved_over_0.3_bonds": 0, "Lowdin_charge_e": 1.58, "moment_added_to_the_cell_muB": 0.0, "atoms": ["Be 0.00 0.00 0.00", "N -1.36 -0.35 -0.62", "N 1.37 -0.33 -0.63", "Ga 1.48 -2.13 -0.01", "Ga -1.48 -2.15 -0.01", "Ga 1.16 -0.25 2.42", "Ga -1.16 -0.27 2.42", "Ga -2.54 0.94 0.00", "Ga 2.54 0.97 0.00", "Ga -1.14 -0.26 -2.59", "Ga 1.14 -0.24 -2.59", "N 1.46 -2.09 1.91", "N -1.46 -2.10 1.91", "N 0.01 -3.12 -0.70", "N -2.50 0.97 1.95", "N 2.50 0.99 1.95", "N -1.89 2.73 -0.61", "N 1.90 2.76 -0.61", "Ga 0.01 3.48 0.01"]}, "in_the_perfect_crystal": {"nearest_atoms": "3 N at 1.67–1.68 Å", "host_atoms_that_moved_over_0.3_bonds": 0, "Lowdin_charge_e": 1.62, "moment_added_to_the_cell_muB": 0.0, "charge_correction_eV": 0.22, "atoms": ["Be 0.00 0.00 0.00", "N 1.44 0.83 0.22", "N 0.00 -1.66 0.22", "N -1.44 0.83 0.22", "Ga 1.76 -1.02 1.00", "Ga 0.00 2.04 1.00", "Ga -1.76 -1.02 0.99", "Ga 1.62 0.93 -1.81", "Ga 0.00 -1.87 -1.81", "Ga -1.62 0.93 -1.81", "N 1.60 -0.92 -2.37", "N 0.00 1.85 -2.37", "N -1.60 -0.92 -2.37", "N 1.61 -0.93 2.88", "N 0.00 1.86 2.88", "N -1.61 -0.93 2.88"]}}, "run_times": ["r²SCAN relaxation of the host alone in the dipole's cell, with a search for lower electronic states, in our DFT code (680 atoms): 716 s on 32 vCPUs (AMD EPYC).", "a search of a defect's sites and shapes, with the learned potential PET-MAD, 2 runs (672 to 680 atoms): 296 to 518 s each on 16 vCPUs (Intel Xeon).", "r²SCAN relaxation of the defect in the dipole's cell, with a search for lower electronic states, in our DFT code, 14 runs (681 atoms): 41 to 468 s each on one H100.", "relaxations with a learned potential, and not DFT, 12 runs (673 to 681 atoms): 9 to 36 s each on one shared H100.", "r²SCAN relaxation of the host after the guest has left, in the dipole's cell, with a search for lower electronic states, in our DFT code, 2 runs (680 atoms): 86 to 95 s each on one H100.", "HSE06 single point of the defect in the dipole's cell, with a search for lower electronic states, in our DFT code, 2 runs (681 atoms): 87 to 94 s each on one H100.", "HSE06 single point of the host alone in the dipole's cell, with a search for lower electronic states, in our DFT code (680 atoms): 82 s on one H200.", "r²SCAN relaxation of carriers that the clean core traps, in the dipole's cell, with a search for lower electronic states, in our DFT code, 8 runs (680 atoms): 849 to 7,930 s each on 32 vCPUs (AMD EPYC, Intel Xeon).", "HSE06 single point of carriers that the clean core traps, in the dipole's cell, with a search for lower electronic states, in our DFT code (680 atoms): 81 s on one H200.", "HSE06 single point of carriers that the clean core traps, in the dipole's cell, with a search for lower electronic states, in our DFT code, which lacked memory, which ended unfinished, 2 runs: 1,115 to 1,373 s each on 60 vCPUs (Intel Xeon).", "HSE06 single point of carriers that the clean core traps, in the dipole's cell, with a search for lower electronic states, in our DFT code (680 atoms): 106 s on one H100.", "HSE06 single point of carriers that the clean core traps, in the dipole's cell, with a search for lower electronic states, in our DFT code (680 atoms): 3,462 s on 32 vCPUs (Intel Xeon).", "dielectric-dependent r²SCAN hybrid single point of the defect in the dipole's cell, with a search for lower electronic states, in our DFT code (681 atoms): 113 s on one H100.", "dielectric-dependent r²SCAN hybrid single point of the host alone in the dipole's cell, with a search for lower electronic states, in our DFT code (680 atoms): 101 s on one H200.", "r²SCAN relaxation of the host alone in the perfect supercell, with a search for lower electronic states, in our DFT code (672 atoms): 531 s on 32 vCPUs (AMD EPYC).", "r²SCAN relaxation of the defect in the perfect supercell, with a search for lower electronic states, in our DFT code, 6 runs (673 atoms): 38 to 109 s each on one H100.", "HSE06 single point of the defect in the perfect supercell, with a search for lower electronic states, in our DFT code (673 atoms): 83 s on one H100.", "HSE06 single point of the host alone in the perfect supercell, with a search for lower electronic states, in our DFT code (672 atoms): 81 s on one H100.", "dielectric-dependent r²SCAN hybrid single point of the defect in the perfect supercell, with a search for lower electronic states, in our DFT code (673 atoms): 107 s on one H100.", "dielectric-dependent r²SCAN hybrid single point of the host alone in the perfect supercell, with a search for lower electronic states, in our DFT code (672 atoms): 99 s on one H200."]}